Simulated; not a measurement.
{"title": "A matched pair for the selective deposition of HfO₂: HfCp(OMe)₃, with no inhibitor, on TiN(100) and on SiO₂", "precursor": "HfCp(OMe)₃ [(cyclopentadienyl)trimethoxohafnium]", "series": ["Selective deposition: HfCp(OMe)₃ [(cyclopentadienyl)trimethoxohafnium], with no inhibitor, on two surfaces. The first is each member in turn, and the second is amorphous SiO₂ with 4.1 OH per nm²", "Selective deposition: each precursor, with no inhibitor, on two surfaces. The first is bare TiN(100), and the second is amorphous SiO₂ with 4.1 OH per nm²"], "method": "Plane-wave PAW DFT, on periodic slabs. Learned potentials quenched any glass and proposed the poses and paths, and r²SCAN+rVV10 refined the lowest, so it gives the structures, bond lengths and charges. The other functionals' energies are single points on those structures, with hybrids only where the slab has a gap. A lower pose or path may exist, and only a few sorts of first reaction were searched.", "known_errors": "Such calculations failed our test of whether they predict a measured selectivity. A kinetic rule, which we fixed beforehand, turned their energies into a call of growth on one surface, on the other, or with no selectivity. It was right for 22 of 50 published cases (44%), where always saying “no selectivity” is right for 25. Of the 25 selective cases it got 6 and had 3 backwards, and it called 9 of the other 25 selective. Where all the functionals agreed it was right for 19 of 38. On 24 further cases it got 11, as does that same guess. This tests the slabs, the energies and that rule together, and says nothing of any one energy's accuracy. The simpler comparisons of rates that are given here weren't tested themselves, and neither they nor the methods' agreement should be read as a forecast of whether or where a film grows. Each surface is one small, ideal patch, which is taken to stay as it is. A rate is that of the most reactive site that was found, however scarce, so a face with few such sites can seem as reactive as one with many. Steps, grain boundaries, dirt, later reactions, the precursor's decomposition in the gas and the growth of nuclei are left out, so a ratio of first steps' rates isn't a film's selectivity. This method's transition states missed our check against measurements: r²SCAN+rVV10 put 18 of 19, mostly of small molecules on silicon and metals, lower against the gas than experiments do, and was off by 0.38 eV on average (76% of their mean size, or 3.7 decades in a rate at 250 °C), and rev-vdW-DF2 by 0.30 eV (59%). A second check judged r²SCAN+rVV10's mean errors by pass marks that we fixed beforehand. Its measurements are mostly of small molecules, and its desorptions mostly of weakly bound ones, near 200 K. The 55 free-energy barriers to desorption from metals were 22% off, mostly too high, which passes, but is no better than guessing one value for all (rev-vdW-DF2 was 30% off, mostly too low, and misses). Without Au and Ag r²SCAN+rVV10's error is 32%, which would miss. The 31 on bare oxides and graphite were 18% off, which passes (rev-vdW-DF2 was 29% off, and misses). The 20 prefactors of desorption were 1.5 decades off, mostly too high, which only just passes, but is no better than guessing one value for all. The 16 free-energy barriers to a first reaction on metals were 26% off, mostly too low, which misses (rev-vdW-DF2 was 26% off, mostly too low, and misses). The 14 free-energy barriers to a layer's decomposition on metals were 51% off, mostly too high, which misses, and is no better than guessing one value for all (rev-vdW-DF2 was 50% off, and misses). The worst was four times too high, in a perfect layer that left its fragments no free site, and 3 more layers gave no value. The 10 chances that a precursor reacts at a collision were 4.2 decades off, too high in 8, which misses, and is no better than guessing one value for all (rev-vdW-DF2 was 4.0 decades off, too high in 8, and misses). About half of those references are our estimates from the dose that saturates a face, whereas the calculation is for its best site. The 12 chances that H₂ or CH₄ reacts at a collision with a metal were 1.6 decades off, too high in 12, which passes (rev-vdW-DF2 was 1.0 decades off, too high in 10, and passes). The 43 full layers' densities were 27% off, which misses. On metals the outcome was right for 42 of 43 molecules that react on heating, and 18 of 27 that leave whole, which misses. Another 5 of its slowest cases hadn't ended. No rate was checked for a precursor of Mo, Ru or Hf, on a native oxide, or for any precursor on a layer. The SiO₂ slab isn't in its lowest form. The values here count from the slab as it was prepared, unless they say otherwise.", "definitions": "Energies are electronic ones, in eV, with no zero-point term. A binding energy, a top and a reaction energy count from the surface and the molecule apart, and are negative where they lie lower. A reaction's top is its highest saddle, or what stands in for one, and its products may lie higher still. Its barrier is that top above the whole molecule's bound state, as it's given. No barrier was searched between that state and the gas or a path's start, so the desorption barrier is taken as the binding's size. A reaction's values are those of the site where its path was followed, and its product may lie lower at another. A table of the fastest reaction's rates takes each method's own fastest at each temperature. A star marks what is bound to the surface, and ·H a molecule or ligand that has taken up a hydrogen.", "rates": {"about": "Rates are by transition-state theory, from each named method's energies on r²SCAN+rVV10's structures, with a value for each temperature. The spread is the range of the methods' logarithms. rev-vdW-DF2 and optB88-vdW are close kin, so their agreement shows little. Gases are ideal, with their translation, rigid rotation, symmetry number and spin. Calculated vibrations are r²SCAN+rVV10's harmonic ones, of the whole molecule and of the surface's light atoms that it engages. A small imaginary one counts as real, and any under 50 cm⁻¹ is raised to that. Estimated vibrations come from a rule of ours, which turns a gas's rigid motions into soft vibrations and is fitted to calculated ones, so their prefactors are only typical ones. On 919 calculated states, most of them outside that fit, it misses the free energy's thermal part by 12% on average (about 13-fold in a rate at 280 °C), and by far more with bulky ligands, so it's shifted to match a like calculated state where there is one. Every site is taken to cover 0.2 nm², to match the calculated one, to ignore its neighbours and to trap each molecule that strikes it while it's empty. Desorption follows from that by detailed balance. “At once” marks a constant over kT/h, about 10¹³ s⁻¹, where this theory fails and no spread is given. A reaction's rate is how fast an unreacted site is converted for good, if that were its only reaction. A product can fall back until its by-product leaves, or until a further step uses it up, which is assumed to take a second. Only the time that a site spends unreacted is counted, so a rate can exceed that step's. The rate includes the wait for a molecule, so it can't exceed the collisions, and methods that all reach that limit may still differ on the barrier. Tunnelling, other conformers and a weakly bound molecule's free gliding are left out, so the spread isn't the whole error. These are single steps on an ideal face, and not rates of growth.", "celsius": [150, 250, 350], "pressures_Pa": {"precursor": 10}}, "surfaces": {"TiN(100)": {"is": "bare TiN(100)", "work_function_eV": {"r²SCAN+rVV10": 2.79}}, "SiO₂": {"is": "amorphous SiO₂ with 4.1 OH per nm²", "note": "This is one patch of 1.5 nm² of one glass, whose sites differ from each other and from other patches'. It has strained small rings, and hollows about 5 Å deep.", "slab's_band_edges_from_the_vacuum_eV": {"r²SCAN+rVV10": {"highest_filled": -8.15, "lowest_empty": -1.93}, "HSE06-D3(BJ)": {"highest_filled": -9.09, "lowest_empty": -1.75}}}}, "precursor_on_the_clean_surfaces": {"TiN(100)": {"cell": "1.16 nm², 104 atoms before the gas, 3×3 k-points and 540 eV", "doubts": ["Some of these results are doubtful; see the notes after them."], "whole_molecule": {"held_by": "1 bond between its Hf and the face's N and 3 bonds between its O and the face's Ti", "shortest_distances_Å": {"its Hf to the face's N": 2.12, "its O to the face's Ti": 2.06}, "its_most_stretched_bond": "Hf–O, by 10%", "bader_charge_of_the_bound_molecule_e": -0.47, "binding_energy_eV": {"r²SCAN+rVV10": -3.41, "rev-vdW-DF2": -2.88, "optB88-vdW": -3.16, "spread": "0.53 eV (16%)"}, "vibrations": "calculated", "desorption": {"log10_prefactor_per_second_at_250_C": 22.9, "log10_rate_constant_per_second": {"r²SCAN+rVV10": [-16.7, -9.1, -4.0], "rev-vdW-DF2": [-10.4, -4.0, 0.3], "optB88-vdW": [-13.8, -6.8, -2.0], "spread": [6.3, 5.1, 4.3]}}}, "fastest_reaction_by_r²SCAN+rVV10_at_250_C": {"equation": "HfCp(OMe)₃ → Hf(C₅H₅)(OMe)₂* + OMe*", "doubts": ["Some of these results are doubtful; see the notes after them."], "sort": "scission of its Hf–OMe bond", "lengths_at_its_top_Å": {"Hf–O, parting": 3.32}, "bader_charge_of_the_gas's_atoms_at_its_end_e": -0.5, "barrier_eV": {"r²SCAN+rVV10": 1.42, "rev-vdW-DF2": 1.33, "optB88-vdW": 1.34, "spread": "0.09 eV (6%)"}, "top_eV": {"r²SCAN+rVV10": -1.98, "rev-vdW-DF2": -1.55, "optB88-vdW": -1.82, "spread": "0.43 eV (22%)"}, "reaction_energy_eV": {"r²SCAN+rVV10": -2.68, "rev-vdW-DF2": -2.21, "optB88-vdW": -2.5, "spread": "0.47 eV (18%)"}, "vibrations": "calculated", "log10_prefactor_per_second_at_250_C": 13.3, "notes_on_the_results": {"doubts": ["By r²SCAN+rVV10 at 250 °C its product mostly falls back, so its rate rests on the assumed further step, and would be higher if that is quicker.", "On its path the molecule comes near its periodic image, so the values include that contact."]}}, "other_reactions": [{"equation": "HfCp(OMe)₃ → C₈H₁₃HfO₃* + H*, by C–H scission, with the H going to the face's N", "doubts": ["Some of these results are doubtful; see the notes after them."], "r²SCAN+rVV10": {"top_eV": -2.25, "reaction_energy_eV": -2.3}, "notes_on_the_results": {"doubts": ["At 250 °C its product mostly falls back.", "On its path the molecule comes near its periodic image, so the values include that contact."]}}], "notes_on_the_results": {"doubts": ["The bound molecule comes within 2.8 Å of its periodic image, so its energy includes that contact."]}}, "SiO₂": {"cell": "1.45 nm², 101 atoms before the gas, 1×1 k-points and 540 eV", "whole_molecule": {"held_by": "2 hydrogen bonds between its O and the face's H", "shortest_distances_Å": {"its O to the face's H": 1.59}, "its_most_stretched_bond": "Hf–O, by 3%", "bader_charge_of_the_bound_molecule_e": 0.09, "binding_energy_eV": {"r²SCAN+rVV10": -1.45, "rev-vdW-DF2": -1.36, "optB88-vdW": -1.67, "HSE06-D3(BJ)": -1.58, "ωB97M-V": -1.44, "spread": "0.31 eV (21%)"}, "vibrations": "calculated", "desorption": {"log10_prefactor_per_second_at_250_C": 22.1, "log10_rate_constant_per_second": {"r²SCAN+rVV10": [6.0, 9.1, 11.1], "rev-vdW-DF2": [7.1, 10.0, 11.9], "optB88-vdW": [3.4, 7.0, 9.4], "HSE06-D3(BJ)": [4.4, 7.8, 10.1], "ωB97M-V": [6.1, 9.2, 11.2], "spread": [3.7, 3.0, 2.5]}}}, "fastest_reaction_by_r²SCAN+rVV10_at_250_C": {"equation": "O–H* + HfCp(OMe)₃ → O–Hf(C₅H₅)(OMe)₂* + MeOH", "sort": "exchange of its OMe with the face's O–H", "lengths_at_its_top_Å": {"O–H, parting": 1.1, "H–O, forming": 1.33, "Hf–O, forming": 2.29}, "barrier_eV": {"r²SCAN+rVV10": 0.31, "rev-vdW-DF2": 0.36, "optB88-vdW": 0.4, "HSE06-D3(BJ)": 0.41, "ωB97M-V": 0.37, "spread": "0.10 eV (32%)"}, "top_eV": {"r²SCAN+rVV10": -1.14, "rev-vdW-DF2": -1.0, "optB88-vdW": -1.27, "HSE06-D3(BJ)": -1.17, "ωB97M-V": -1.08, "spread": "0.27 eV (24%)"}, "reaction_energy_with_the_by_product_in_the_gas_eV": {"r²SCAN+rVV10": -1.13, "rev-vdW-DF2": -1.07, "optB88-vdW": -1.27, "HSE06-D3(BJ)": -1.31, "ωB97M-V": -1.18, "spread": "0.24 eV (21%)"}, "desorption_barrier_of_the_by_product_eV": {"r²SCAN+rVV10": 0.64, "rev-vdW-DF2": 0.51, "optB88-vdW": 0.62, "HSE06-D3(BJ)": 0.51, "ωB97M-V": 0.64, "spread": "0.13 eV (20%)"}, "vibrations": "calculated", "log10_prefactor_per_second_at_250_C": 12.6}, "other_reactions": [{"equation": "O–H* + HfCp(OMe)₃ → O–Hf(OMe)₃* + CpH", "r²SCAN+rVV10": {"top_eV": -0.41, "reaction_energy_with_the_by_product_in_the_gas_eV": -0.88}}]}}, "comparison": {"about": "These are calculated steps on ideal slabs, and no forecast of whether or where a film grows, even where the methods agree. A rule that we built on such steps called 22 of 50 published cases of selective deposition rightly (44%), where always saying “no selectivity” gets 25. What follows comes from the same states as the rates above. The precursor's uptake is how often an empty site gains it for at least a second. Where the bound molecule stays that long, every collision is assumed to count, less any that a calculated saddle before that state turns back. Otherwise it's the collisions times the chance of its likeliest reaction that leaves its central atom there. It has a range where a product can fall back or carry that atom off, or where the whole molecule, if it ignored its neighbours, would fill most sites but leaves within a second, as the further step that uses that state up takes a second or no time. Where r²SCAN+rVV10 has a by-product leave within that second, its calculated exit is the further step, and gives no range.", "log10_of_the_precursor's_uptake_on_TiN(100)_over_that_on_SiO₂": {"r²SCAN+rVV10": [0.0, 0.0, 0.6], "rev-vdW-DF2": [0.0, 0.3, "-3.0 to 1.6"], "optB88-vdW": [0.0, 0.0, 0.1], "spread": [0.0, 0.3, 3.6]}, "at_250_C": "By r²SCAN+rVV10, on TiN(100) the precursor binds by 3.4 eV and stays, and is assumed to be taken up at every collision, which is an upper limit, as any barrier on its way in is left out. On SiO₂ the precursor is taken up by reacting (O–H* + HfCp(OMe)₃ → O–Hf(C₅H₅)(OMe)₂* + MeOH), at about 10^4 s⁻¹. Its calculated uptake is within tenfold on the two by all 3 methods. It's over 1 s⁻¹ on both by all 3 methods."}, "run_times": {"about": "Measured hours of all the calculations that this pair draws on, most of which other records share. A card is a GPU.", "programs": ["dft", "dft", "PET-MAD-S 1.6.0", "simple-dftd3 1.7"], "r²SCAN+rVV10": {"core_hours": 723.98, "card_hours": 0.21}, "rev-vdW-DF2": {"core_hours": 29.84}, "optB88-vdW": {"core_hours": 51.86}, "HSE06-D3(BJ)": {"core_hours": 0.19, "card_hours": 0.06}, "ωB97M-V": {"core_hours": 0.8, "card_hours": 0.14}, "searches, and other runs": {"core_hours": 228.91, "card_hours": 0.08}}}